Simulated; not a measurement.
{"formula": "BaSr2CaCu", "space_group": "P4/mmm", "property": "orbital make-up of the electronic states", "method": {"name": "r²SCAN, with Löwdin's projections of the states", "program": "our DFT code", "known_error": "In our tests on 61 crystals, our DFT code and VASP agreed within 0.05 eV on a centre and 1 point on a share nine times in ten, but another choice of orbitals often changes a share by 10 to 60% of itself, and typically moves a centre by 0.1 eV, or by 0.3 for an early metal's d and 0.7 for a metal's p."}, "notes": ["Our DFT code projects the states on free atoms' orbitals, made orthogonal by Löwdin's method, and our own script averages over energy, so counts and shares are approximate.", "A shell's centre is the mean energy of the middle 80% of its filled states, over all its element's atoms, and its marks are the means around their 10% and 90% points. Its count includes its share of the bonds, so a formally empty shell has one too.", "Energies are from the Fermi level, and states are counted down to −12 eV, or −17 for Ba 5p. A shell may have gaps between its marks, so its centre is a mean and needn't be a level. Weight in a distant band can pull a mark far out, and the centre too.", "Densities of states are of both spins, and are converged to about 5%, except beside narrow peaks and in dips. Those at the Fermi level are averaged over about 0.1 eV, so beside a steep edge they take in its tail.", "The rest of the states lies in shells that aren't named, such as most elements' outer s, or in no orbital, as between the atoms. Most metals' empty p shells aren't projected on, so their neighbours' counts and shares take in part of that weight.", "The empty d shells of Ba, Sr and Ca are projected on for the shares, and not for the counts.", "The d shells of Ba, Sr and Ca are wide enough to take in part of the neighbours' states, so their weight at the Fermi level can be too high.", "These states are calculated without spin–orbit coupling, which would split Ba 5p."], "values": {"filled_shells": {"Ba 5p": {"electrons_per_atom": 6.0, "centre_eV": -14.79, "lower_mark_eV": -14.8, "upper_mark_eV": -14.8}, "Cu 3d": {"electrons_per_atom": 9.9, "centre_eV": -3.02, "lower_mark_eV": -3.1, "upper_mark_eV": -3.0}}, "states_at_the_fermi_level_per_eV_per_atom": 0.9, "mean_states_per_eV_per_atom_in_ranges_from_the_fermi_level": {"−1.5 to 0 eV": 0.68, "−0.3 to 0 eV": 0.84, "0 to 0.3 eV": 0.97, "0 to 1.5 eV": 1.39}, "shares_at_the_fermi_level_percent": {"Sr 4d": 36, "Ba 5d": 35, "Ca 3d": 9, "Cu 3d": 1, "the rest": 19}, "states_at_the_fermi_level_per_eV_per_atom_of_its_element": {"Ba 5d": 1.58, "Sr 4d": 0.82, "Ca 3d": 0.4, "Cu 3d": 0.035}}, "structure": {"cell": {"a": 6.182, "c": 5.894}, "sites": [["Ba", "1a", 0, 0, 0], ["Sr", "2e", 0, 0.5, 0.5], ["Ca", "1c", 0.5, 0.5, 0], ["Cu", "1d", 0.5, 0.5, 0.5]], "relaxed_in": "r²SCAN", "starting_structure": "a calculated one from the Alexandria database"}, "ground_state": {"method": "r²SCAN", "program": "our DFT code", "energy_above_hull_meV_per_atom": 67, "magnetic_order": "none"}, "notes_on_the_results": {"notes": ["Within 1.5 eV of the Fermi level the density of states, per eV and atom and averaged over about 0.1 eV, is highest (1.78) at +1.20 eV. Within 1.5 eV of the Fermi level it is lowest (0.35) at −1.45 eV."]}, "run_times": {"this_property": ["Our DFT code, r²SCAN single point with density of states, 2 runs (5 atoms, 6×6×6 k-mesh, 11×11×11 k-mesh for the density of states): 26 to 39 s each on 4 vCPUs (AMD EPYC).", "Of these, the runs added for the analysis of the shells (methods run: r²SCAN) used 2.6 vCPU-minutes.", "Of these, the runs added for the analysis of the Fermi level (methods run: r²SCAN) used 1.7 vCPU-minutes.", "A calculation may also rest on runs that weren't added for it."]}}